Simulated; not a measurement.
{"formula": "TiAgZn2", "space_group": "P4/mmm", "property": "magnetic moments under pressure", "method": {"name": "r²SCAN, from cells of slightly less and more volume with the shape and atoms relaxed, at 0 K", "program": "dft", "known_error": "In our tests of r²SCAN on three strongly magnetic metals, the net moment's fall with pressure was within 12% of the measured one in two of them, but three times too small in YFe₂, and in 29 crystals whose d ln m/d ln V was 1 or more, another meta-GGA found no magnetic order in half, and typically differed by a factor of two in the rest."}, "notes": ["The remaining notes are on the crystal's structure and ground state.", "r²SCAN can give a metal moments that are too large, or that the real one lacks, and can choose the wrong order."], "caution": "The crystal's structure or ground state is in some doubt; see the notes after the results.", "values": {"log_moment_slope_with_log_volume": 0.86, "hydrostatic_bulk_modulus_GPa": 111}, "structure": {"cell": {"a": 2.85, "c": 7.624}, "sites": [["Ti", "1a", 0, 0, 0], ["Ag", "1b", 0, 0, 0.5], ["Zn", "2h", 0.5, 0.5, 0.2515]], "relaxed_in": "r²SCAN", "starting_structure": "a calculated one from the Alexandria database"}, "ground_state": {"method": "r²SCAN", "program": "dft", "energy_above_hull_meV_per_atom": 63, "magnetic_order": "antiferromagnetic", "kind_of_order_is_decided_in_this_method": false}, "notes_on_the_results": {"notes": ["With 2% less and more volume (steps of 0.02 in ln V), and the shape and atoms relaxed, in the same magnetic order, the pressure changes by +2.33 and −2.11 GPa, which is a bulk modulus of 111 GPa. Each 1% of volume changes a by 0.32% and c by 0.36%.", "The integral of the spin density's size, which is 0.26 μB per atom, changes by −1.68% when squeezed and by +1.76% when stretched, so d ln m/d ln V is 0.86.", "The remaining notes are on the crystal's structure and ground state.", "The magnetic order is undecided, since the lowest states are too close to rank with confidence."]}, "run_times": {"this_property": ["r²SCAN relaxation in a fixed cell, 7 runs (16 atoms, 392 k-points, spin-polarised): from 30 s (1 step) to 71 s (3 steps) on 16 vCPUs (AMD EPYC), summing to 5.9 min."]}}